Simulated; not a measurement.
{"formula": "Rb4SnO3", "space_group": "Cc", "property": "Mössbauer parameters", "of": {"nucleus": "119Sn"}, "method": {"name": "r²SCAN+rVV10", "program": "dft", "known_error": "In our tests its isomer shifts missed 27 measured ones by 0.12 mm/s on average, and its splittings were typically a quarter off, and too large for tin(II)."}, "notes": ["The parameters are for atoms at rest. Velocities are for the γ ray of 23.87 keV. The splitting has the sign of eQVzz, for the excited level's tabulated quadrupole moment Q of −132 mb (Stone, IAEA, INDC(NDS)-0833, 2021).", "The isomer shift is against CaSnO₃ or SnO₂, from the density at the nucleus by a straight line that is fitted to the measured shifts of 27 sites. How well it ranks similar crystals hasn't been tested.", "Spin–orbit coupling is left out, which can move the gradients at and beside Sn. In our tests it moved some heavy elements' by next to nothing, and Bi's in Bi₂Se₃ by over half.", "The remaining notes are on the crystal's structure and ground state.", "The gap in r²SCAN+rVV10 is typically 20 to 30% too narrow, by our tests."], "caution": "The crystal's structure or ground state is in some doubt; see the notes after the results.", "structure": {"cell": {"a": 6.599, "b": 19.239, "c": 6.897, "beta": 114.52}, "sites": [["Rb", "4a", 0, 0.028, 0], ["Rb", "4a", 0.0006, 0.45, 0.0177], ["Rb", "4a", 0.0663, 0.2116, 0.1583], ["Rb", "4a", 0.4487, 0.3411, 0.0874], ["Sn", "4a", 0.0281, 0.3625, 0.5004], ["O", "4a", 0.205, 0.3422, 0.3225], ["O", "4a", 0.252, 0.4259, 0.7238], ["O", "4a", 0.294, 0.0702, 0.8066]], "relaxed_in": "r²SCAN+rVV10", "starting_structure": "a calculated one from the Alexandria database"}, "values": {"sites": {"Sn": {"isomer_shift_mm_per_s": 1.6, "quadrupole_splitting_mm_per_s": 1.22, "Vzz_1e21_V_per_m2": -14.5, "asymmetry": 0.25, "Vzz_axis": "at 63° to its shortest bond (to O)"}}}, "ground_state": {"method": "r²SCAN+rVV10", "program": "dft", "energy_above_hull_meV_per_atom": 9, "magnetic_order": "none"}, "notes_on_the_results": {"notes": ["By Löwdin's projections, Sn's valence shell holds 1.35 s and 2.01 p electrons, of which the p orbital along the axis of Vzz holds 0.94 electrons, and the two across it 0.53 each on average. These counts move charge from anions to cations, so they compare only between sites with like neighbours, and to about 0.03 electron. In our tests such counts followed large changes of a gradient, but not always those of about 10%. In a few test crystals an s electron was worth about +3.6 mm/s of shift, and a p electron −0.4.", "The remaining notes are on the crystal's structure and ground state.", "The crystal's relaxation moved far from the starting structure.", "The crystal lies 9 meV per atom above another structure of this formula, one from the Materials Project in space group Pbca."]}, "run_times": {"this_property": ["r²SCAN+rVV10 single point with electric field gradients (16 atoms, 100 k-points): 13 s on 16 vCPUs (AMD EPYC).", "r²SCAN+rVV10 single point (16 atoms, 100 k-points): 37 s on 16 vCPUs (Intel Xeon).", "Together these used 13 vCPU-minutes."]}}